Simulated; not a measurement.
{"formula": "CrAu14In", "space_group": "Amm2", "property": "plasma frequency and Fermi velocity", "method": {"name": "r²SCAN", "program": "The DFT code and BoltzTraP2 26.3.1", "known_error": "In our tests on 28 metals, its plasma frequencies missed the measured ones by 13% in the median and were mostly too high, most of all in the magnets Fe and FeSn, at 1.7 and 2.6 times the measured."}, "notes": ["BoltzTraP2 interpolated the bands from 6203 irreducible k-points. The sums over the Fermi surface are at 300 K, without spin–orbit coupling. The plasma frequency is Drude's, unscreened. All electrons are taken to have one mean free path λ, which isn't calculated. Correlations that make electrons heavier are left out.", "These are the figures of the magnetic order that is given, and can change much with that order.", "The remaining notes are on the crystal's structure and ground state.", "r²SCAN puts the magnetic metals Cr, Fe and Co too low in energy beside many of their compounds, so one that has been made can seem unstable, most of all where that element is among its competing phases.", "A non-collinear magnetic order, of which none was calculated, may be lower.", "r²SCAN can give a metal moments that are too large, or that the real one lacks, and can choose the wrong order."], "values": {"plasma_frequency_eV": 5.49, "rms_fermi_velocity_1e5_m_per_s": 8.48, "resistivity_times_mean_free_path_1e-16_ohm_m2": 15.1, "lowest_plasma_frequency_eV": 4.99, "highest_plasma_frequency_eV": 5.92, "resistivity_times_mean_free_path_along_best_axis_1e-16_ohm_m2": 13.3, "resistivity_times_mean_free_path_along_worst_axis_1e-16_ohm_m2": 17.5, "spin_polarisation_of_current_percent": -8}, "structure": {"cell": {"a": 9.536, "b": 5.973, "c": 9.923}, "sites": [["Cr", "2a", 0, 0, 0], ["Au", "2b", 0.5, 0, 0.1546], ["Au", "2b", 0.5, 0, 0.6544], ["Au", "4c", 0.2475, 0, 0.8275], ["Au", "4c", 0.2519, 0, 0.3272], ["Au", "4d", 0, 0.2477, 0.251], ["Au", "4e", 0.5, 0.2494, 0.9054], ["Au", "8f", 0.2468, 0.2466, 0.0761], ["In", "2a", 0, 0, 0.5021]], "relaxed_in": "r²SCAN", "starting_structure": "a calculated one from the Alexandria database"}, "ground_state": {"method": "r²SCAN", "program": "dft", "energy_above_hull_meV_per_atom": 26, "magnetic_order": "ferromagnetic"}, "notes_on_the_results": {"notes": ["The plasma frequency is 5.92 eV along b, 5.52 along c and 4.99 along a, with a root mean square of 5.49.", "The resistivity times λ is 13.3 × 10⁻¹⁶ Ω m² along b, 14.9 along c and 17.5 along a, with a harmonic mean of 15.1.", "The mean plasma frequency is 3.73 eV for the majority spin and 4.03 eV for the minority spin, which add in squares. In these sums the two spins have 0.13 and 0.15 states per eV and atom, with root-mean-square velocities of 8.46 and 8.50 × 10⁵ m/s. With one relaxation time, the current's spin polarisation is 8%, in favour of the minority spin."]}, "run_times": {"this_property": ["r²SCAN single point with band energies, 49 runs (16 atoms, 768 k-points, spin-polarised): from 93 s (bands at 160 k-points) to 9.1 min (bands at 282 k-points) on 16 vCPUs, summing to 3.8 h.", "BoltzTraP2, band interpolation and Boltzmann transport, 5 runs (16 atoms): from 12 s (14 bands, 55 irreducible k-points) to 53 s (15 bands, 2,329 irreducible k-points) on 4 vCPUs (AMD EPYC), summing to 2.3 min.", "BoltzTraP2, band interpolation and Boltzmann transport (16 atoms, 15 bands, 6,203 irreducible k-points): 2.2 min on 32 vCPUs (Intel Xeon).", "Together these used 62 vCPU-hours."]}}